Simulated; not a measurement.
{"formula": "CmTlPo2", "space_group": "R-3m", "property": "orbital make-up of the electronic states", "method": {"name": "r²SCAN+rVV10, with Löwdin's projections of the states", "program": "our DFT code", "known_error": "In our tests on 61 crystals, our DFT code and VASP agreed within 0.05 eV on a centre and 1 point on a share nine times in ten, but another choice of orbitals often changes a share by 10 to 60% of itself, and typically moves a centre by 0.1 eV, or by 0.3 for an early metal's d and 0.7 for a metal's p."}, "notes": ["Our DFT code projects the states on free atoms' orbitals, made orthogonal by Löwdin's method, and our own script averages over energy, so counts and shares are approximate.", "A shell's centre is the mean energy of the middle 80% of its filled states, over all its element's atoms, and its marks are the means around their 10% and 90% points. Its count includes its share of the bonds, so a formally empty shell has one too.", "Energies are from the valence-band top, and states are counted down to −12 eV, or −17 for Cm 6d, Tl 6s, Tl 6p and Po 6p. A shell may have gaps between its marks, so its centre is a mean and needn't be a level. Weight in a distant band can pull a mark far out, and the centre too.", "In reality the 5f states of Cm are much changed by spin–orbit coupling and by correlation, which are left out, so their figures are only a rough guide.", "The shares of the highest filled and the lowest empty state are means over any states that are degenerate with them. Those within 0.3 eV can differ, since a flatter band nearby can outweigh that state.", "The rest of the states lies in shells that aren't named, such as most elements' outer s, or in no orbital, as between the atoms. Most metals' empty p shells aren't projected on, so their neighbours' counts and shares take in part of that weight.", "The d shell of Cm is wide enough to take in part of the neighbours' states, so its weight in the filled states can be too high.", "These states are calculated without spin–orbit coupling, which would split Po 6p and Tl 6p, and could mix or swap the make-up of the band edges.", "The remaining notes are on the crystal's structure and ground state.", "Nearly all the compounds of Cm and Po from which the hull is built are copies of like elements' compounds, so a missing competing phase is likelier than usual.", "The ground state's two gaps alone don't show whether spin–orbit coupling has inverted the bands.", "Without spin–orbit coupling, the gap in r²SCAN+rVV10 of a compound of Pb, Bi or Po can be far wider than the real one, as it is in PbTe and Bi₂Te₃.", "With spin–orbit coupling a gap in r²SCAN+rVV10 is usually too narrow, unless the bands are inverted, so it needn't be nearer the real one than the gap without.", "r²SCAN+rVV10 can choose the wrong magnetic order, or give one to a crystal that really has none."], "structure": {"cell": {"a": 4.575, "c": 24.656}, "sites": [["Cm", "3a", 0, 0, 0], ["Tl", "3b", 0, 0, 0.5], ["Po", "6c", 0, 0, 0.2587]], "relaxed_in": "r²SCAN+rVV10", "starting_structure": "a guess, made by putting other elements into another crystal's structure, with its cell estimated from like compounds, by learned potentials and a fit to DFT's volumes"}, "values": {"filled_shells": {"Cm 6d": {"electrons_per_atom": 1.9, "centre_eV": -3.05, "lower_mark_eV": -10.9, "upper_mark_eV": -1.5}, "Cm 5f": {"electrons_per_atom": 7.1, "centre_eV": -4.09, "lower_mark_eV": -4.2, "upper_mark_eV": -3.8}, "Tl 6s": {"electrons_per_atom": 1.9, "centre_eV": -5.47, "lower_mark_eV": -6.4, "upper_mark_eV": -1.6}, "Tl 6p": {"electrons_per_atom": 1.1, "centre_eV": -3.99, "lower_mark_eV": -12.8, "upper_mark_eV": -1.8}, "Po 6p": {"electrons_per_atom": 4.4, "centre_eV": -2.39, "lower_mark_eV": -4.4, "upper_mark_eV": -1.2}}, "shares_within_0.3_eV_of_the_valence_band_top_percent": {"Po 6p": 61, "Tl 6s": 18, "Cm 5f": 15, "Tl 6p": 2, "Cm 6d": 2, "the rest": 2}, "shares_within_0.3_eV_of_the_conduction_band_bottom_percent": {"Cm 5f": 63, "Cm 6d": 25, "Tl 6p": 4, "Po 6p": 3, "the rest": 5}, "shares_of_the_highest_filled_state_percent": {"Po 6p": 59, "Cm 5f": 21, "Tl 6s": 19, "the rest": 1}, "shares_of_the_lowest_empty_state_percent": {"Cm 6d": 46, "Cm 5f": 31, "Tl 6p": 8, "Po 6p": 3, "the rest": 12}}, "ground_state": {"method": "r²SCAN+rVV10", "program": "our DFT code", "energy_above_hull_meV_per_atom": 0, "magnetic_order": "antiferromagnetic"}, "run_times": {"this_property": ["Our DFT code, r²SCAN+rVV10 single point with density of states (8 atoms, 196 k-points, 1,183-point k-mesh for the density of states, spin-polarised): 39 s on 16 vCPUs (AMD EPYC)."]}}